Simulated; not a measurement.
{"formula": "Rh4CuAl5", "space_group": "P4/mmm", "property": "Bader charges", "method": {"name": "r²SCAN, with Bader's analysis of the density", "program": "our DFT code", "known_error": "In our tests on over 100 crystals, our DFT code's and VASP's mean charges of an element differed by 0.01 e in the median, and by about 0.3 e at most, in perchlorates, where our DFT code's match a calculation with all the electrons."}, "notes": ["Sites are numbered by element in the order of the structure's list, and are given only where an element's atoms differ by 0.05 e or more.", "A Bader charge is not an oxidation state: in a salt it's usually smaller, and in an alloy it also counts how the atoms share the space.", "Our own script averages the atoms' charges, and gives any maximum of the density on a bond between two like atoms of a non-metal or metalloid to those atoms.", "Electrons between the atoms, as in an electride, count as an atom's unless the density has a maximum there."], "structure": {"cell": {"a": 2.965, "c": 14.963}, "sites": [["Rh", "2g", 0, 0, 0.1986], ["Rh", "2g", 0, 0, 0.4], ["Cu", "1a", 0, 0, 0], ["Al", "1d", 0.5, 0.5, 0.5], ["Al", "2h", 0.5, 0.5, 0.0988], ["Al", "2h", 0.5, 0.5, 0.299]], "relaxed_in": "r²SCAN", "starting_structure": "a calculated one from the Open Quantum Materials Database"}, "values": {"mean_charges_e": {"Rh": -2.16, "Cu": -1.33, "Al": 1.99}, "charges_of_unlike_sites_e": {"Rh1": -2.23, "Rh2": -2.09, "Al1": 2.09, "Al2": 1.86, "Al3": 2.08}, "mean_basin_volumes_Å3": {"Rh": 21.7, "Cu": 17.3, "Al": 5.5}}, "ground_state": {"method": "r²SCAN", "program": "our DFT code", "energy_above_hull_meV_per_atom": 18, "magnetic_order": "none"}, "run_times": {"this_property": ["Our DFT code, r²SCAN single point with Bader charges (10 atoms, 676 k-points): 24 s on 4 vCPUs (AMD EPYC)."]}}